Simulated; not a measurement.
{"formula": "GaAl3N4", "space_group": "Pm", "property": "point defect", "of": {"defect": "Mg on Al's site", "site": ["Al", "1a", 0.4985, 0, 0.3346]}, "method": {"name": "HSE06 supercell at one k-point, with the atoms held where r²SCAN left them after a search in PBEsol, and corrected for its size", "program": "VASP 6.6.1, with our DFT code for the band gap and the permittivities, and pydefect 0.10.1 for the correction", "known_error": "Only two deep acceptors' levels were checked, which were 0.06 and 0.13 eV deeper than measured; it binds localised holes less deeply than our study in r²SCAN, by up to 2 eV in the widest gaps."}, "notes": ["Only the nearest neighbours are listed, so longer bonds may be left out.", "The remaining notes are on the crystal's structure and ground state.", "The gap in r²SCAN is typically 20 to 30% too narrow, by our tests."], "caution": "Some of these results are doubtful; see the notes after them.", "structure": {"cell": {"a": 5.038, "b": 3.125, "c": 5.411, "beta": 90.04}, "sites": [["Ga", "1a", 0, 0, 0], ["Al", "1a", 0.4985, 0, 0.3346], ["Al", "1b", 0.4988, 0.5, 0.8313], ["Al", "1b", 0.9992, 0.5, 0.4989], ["N", "1a", 0.3888, 0, 0.9999], ["N", "1a", 0.8761, 0, 0.3403], ["N", "1b", 0.3768, 0.5, 0.4991], ["N", "1b", 0.8741, 0.5, 0.8255]], "relaxed_in": "r²SCAN", "starting_structure": "a calculated one from the Materials Project"}, "values": {"host_band_gap_eV": 4.93, "stable_charges": [0, -1], "further_charges_may_be_stable": true, "transition_levels": [{"charges": "0/-1", "above_valence_band_eV": null, "below_conduction_band_eV": null}]}, "ground_state": {"method": "r²SCAN", "program": "our DFT code", "energy_above_hull_meV_per_atom": 4, "magnetic_order": "none"}, "notes_on_the_results": {"notes": ["Charges from +1 to −1 were calculated, in a supercell of 64 atoms whose images lie 9.7 Å apart. There, at one mean-value k-point, away from Γ, VASP relaxed eight defect structures with PBEsol, and then, with r²SCAN, the best at each charge that the defect held. A relaxation stops, often at its first step in the second functional, once it is predicted to gain under 4 meV more in the first or 8 meV in the second, and that gain is counted. One that runs out of steps may have up to 50 meV left. The size correction (after Kumagai and Oba) uses a static permittivity of 8.1 to 9.4 by axis. Of three sites it is on the one that is lowest at a charge of −1, by 0.07 and 0.19 eV in PBEsol. Its other charges were started only there, and on another site its levels may differ.", "VASP then ran HSE06 on two of the defect's structures and on the perfect cell, with the atoms held. Those are the states that were stable in r²SCAN or might become so, and the hybrid hasn't tested any other charge. The valence-band top is the perfect cell's highest level, moved by r²SCAN's step from its k-point to the true top, and the gap of 4.9 eV is HSE06's by our DFT code.", "As the Fermi level rises through the gap, the defect's charge goes from 0 to −1. (0/−1) isn't settled: at a charge of 0, the study in r²SCAN, with self-interaction taken out, traps its hole, and the hybrid binds it less than that study does, and by under 0.6 eV if at all, on a structure from that study. It isn't known whether the defect can turn positive.", "Counting from the valence-band top, the study from r²SCAN's energies, in the same gap, has (0/−1) at 0.89 eV. That study's energy at a charge of 0 isn't plain r²SCAN's, whose self-interaction tends to spread a carrier. The trapped hole's energy is taken from its orbital, as calculated in the same structure without that carrier.", "At a charge of −1, it has 4 N at 2.03 Å, where Al had 4 N at 1.90 Å.", "With self-interaction taken out, the study in r²SCAN traps a hole 0.89 eV from the valence-band top, at a charge of 0. Methods can differ by half an eV or more on such a carrier, even on one structure.", "These further numbers aren't settled. A state at a charge of 0 isn't counted, since a carrier is bound less than in r²SCAN with its self-interaction taken out. If it is counted, then by HSE06's own states, at 0 and −1, (0/−1) lies 0.54 eV above the valence-band top.", "No starting structure put a second hole into the first one's distortion, so a state with two may lie lower than any here, which would deepen its level or add one.", "HSE06 often makes so wide a gap too narrow, by a few tenths of an eV or, in the widest, by over 2 eV, so levels may lie further from one edge or both than is given, and one just inside the true gap may be missed.", "Another form of this crystal is 3 meV per atom lower, so this one may be unstable to a distortion that this supercell can't hold."]}, "run_times": {"this_property": ["Our DFT code, r²SCAN single point (8 atoms, 108 k-points): 5 s on 4 vCPUs (AMD EPYC 9R45).", "Our DFT code, HSE06 single point with band energies (8 atoms, 72 k-points, bands at 2 k-points): 32 s on 16 vCPUs (Intel Xeon).", "Our DFT code, r²SCAN single point with band energies (8 atoms, 216 k-points, bands at 4 k-points): 9 s on 4 vCPUs (Intel Xeon Platinum 8375C).", "Our DFT code, r²SCAN DFPT Γ-point phonons, permittivity and Born charges with their ground state (8 atoms, 108 k-points, further k-points of its own for the field's response): 11 s on 16 vCPUs (Intel Xeon).", "pydefect, finite-size charge corrections, 11 runs: 2 to 3 s each on 4 vCPUs, summing to 23 s.", "Its runs, timed or not, include those on the perfect crystal, and the semilocal search for the defect's structures."]}}